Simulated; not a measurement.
{"formula": "EuHI", "space_group": "P4/nmm", "property": "effective masses", "method": {"name": "r²SCAN+rVV10 without spin–orbit coupling or phonons, as the bare bands' conductivity masses, averaged over each edge's carriers at 300 K", "program": "The DFT code and BoltzTraP2 26.3.1", "known_error": "We have no test on magnets or on bands as narrow as its holes', whose masses depend strongly on the functional, and whose real carriers often hop as small polarons."}, "notes": ["A carrier's mass is the harmonic mean over directions.", "The distance to the next band is the least at one k-point, among the states within 0.1 eV of the edge.", "A density-of-states mass is that of one band with both spins which would hold as many carriers.", "Spin–orbit coupling on its heavy atoms can change the masses markedly.", "The moments are held in their order, which a real crystal may have lost at 300 K. Another order, even of nearly the same energy, can halve or double a heavy mass.", "Values are capped at 50 mₑ. A heavier mass is only rough, and the interpolation's noise can make it far too light.", "r²SCAN+rVV10 puts europium's filled 4f states too high, so the holes here may be theirs where a real crystal's aren't.", "Coordinates of k are in the reciprocal axes of the conventional cell.", "The remaining notes are on the crystal's structure and ground state.", "r²SCAN can make the volume of a compound of divalent Eu 5% too small.", "r²SCAN puts europium's filled 4f states too high, so the real gap may be much wider than r²SCAN's.", "With spin–orbit coupling a gap in r²SCAN+rVV10 is usually too narrow, so it needn't be nearer the real one than the gap without.", "r²SCAN+rVV10 can choose the wrong magnetic order, or give one to a crystal that really has none."], "caution": "Some of these results are doubtful; see the notes after them.", "structure": {"origin_choice": 2, "cell": {"a": 4.207, "c": 8.334}, "sites": [["Eu", "2c", 0.25, 0.25, 0.1499], ["H", "2a", 0.75, 0.25, 0], ["I", "2c", 0.25, 0.25, 0.6718]], "relaxed_in": "r²SCAN+rVV10", "starting_structure": "a calculated one, made by putting other elements into a structure from the Materials Project or the Crystallography Open Database and relaxing it with the learned potential PET-OMat"}, "values": {"electron_mass_mₑ": 0.62, "electron_masses_by_direction_mₑ": {"in the ab plane": 0.47, "along c": 1.8}, "electron_density_of_states_mass_mₑ": 0.54, "effective_density_of_conduction_states_at_300_K_per_cm3": 1e+19, "conduction_bottom_at": "Z", "distance_to_the_next_conduction_band_of_its_spin_eV": 0.0, "distance_to_the_conduction_bottom_of_the_other_spin_eV": 0.44, "hole_mass_mₑ": 30, "hole_masses_by_direction_mₑ": {"in the ab plane": 24, "along c": "over 50"}, "hole_density_of_states_mass_mₑ": 29, "effective_density_of_valence_states_at_300_K_per_cm3": 3.8e+21, "valence_top_at": "near k = (0.22, 0, 0)", "distance_to_the_next_valence_band_of_its_spin_eV": 0.0, "distance_to_the_valence_top_of_the_other_spin_eV": 2.3}, "ground_state": {"method": "r²SCAN+rVV10", "program": "dft", "energy_above_hull_meV_per_atom": 0, "magnetic_order": "ferromagnetic"}, "notes_on_the_results": {"notes": ["Holes, whose edge lies at a point near k = (0.22, 0, 0): 24.0 mₑ in the ab plane and 66 along c, with a harmonic mean of 30.5. Their density-of-states mass, that of one band with both spins which would hold as many carriers as all their valleys do, is 28.5 mₑ. At the edge's own wavevector, the next band of its spin lies 0.02 eV lower. Among the states within 0.1 eV of the edge, that vertical distance falls to zero. The other spin's edge lies about 2.30 eV lower.", "HSE06 puts the valence top at Z, so the holes' masses may differ from these.", "The gap of these bands, 0.85 eV, is well under HSE06's, 2.58, so their edges may be other states than the real ones, or have other shapes."]}, "run_times": {"this_property": ["r²SCAN+rVV10 single point with band energies, 6 runs (6 atoms, 392 k-points, spin-polarised): from 9 s (bands at 50 k-points) to 16 s (bands at 320 k-points) on 16 vCPUs (AMD EPYC), summing to 73 s.", "r²SCAN+rVV10 single point with band energies (6 atoms, 392 k-points, bands at 1 k-point, spin-polarised): 16 s on 4 vCPUs (AMD EPYC).", "BoltzTraP2, band interpolation and Boltzmann transport (6 atoms, 17 bands, 494 irreducible k-points): 32 s on 4 vCPUs (AMD EPYC).", "Together these used 23 vCPU-minutes."]}}